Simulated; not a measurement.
{"formula": "BaIr2Al2", "space_group": "P4/nmm", "property": "optical response and colour of a metal", "method": {"name": "r²SCAN", "program": "dft", "known_error": "In our tests on 21 metals, its reflectance near 633 nm missed the measured one by 4 percentage points in the median, but by 19 to 28 in copper, TiN and AuAl₂, and in an earlier test by 38 in VN."}, "notes": ["The spectrum is that of independent particles, without local fields or spin–orbit coupling. The free electrons' damping isn't calculated, but taken as 0.1 eV. The transitions between bands are smeared by 0.1 eV, and their lifetimes, which would smooth peaks and dips, are left out.", "A reflectance is a flat surface's at normal incidence, and the colour is that of its mirror reflection in daylight. They and ε are means over polarisations. The film is free-standing and has that mean ε, and the sunlight is AM1.5G. The sphere is far smaller than the wavelength, and a value for a range is a mean over photon energy.", "The lowest plasmon is taken as the first energy at which ε₁ rises through zero with an ε₂ under 2, or under 5 if that zero is sharp. The strongest peak of energy loss can lie far higher. Over 8 eV ε₁ often grazes zero, so the plasmon can be many eV wide, and another zero could have counted. Its energy hasn't been tested against measurement."], "structure": {"origin_choice": 2, "cell": {"a": 4.362, "c": 10.568}, "sites": [["Ba", "2c", 0.25, 0.25, 0.2421], ["Ir", "2a", 0.75, 0.25, 0], ["Ir", "2c", 0.25, 0.25, 0.6241], ["Al", "2b", 0.75, 0.25, 0.5], ["Al", "2c", 0.25, 0.25, 0.8874]], "relaxed_in": "r²SCAN", "starting_structure": "a guess, made by putting other elements into a known structure and scaling its cell"}, "values": {"unscreened_plasma_energy_of_free_electrons_eV": 3.7, "least_unscreened_plasma_energy_over_polarisations_eV": 2.74, "polarisation_of_plasmon_and_onset": "across c", "lowest_plasmon_eV": 12.01, "interband_onset_eV": null, "reflectance_percent": {"450 nm": 55, "550 nm": 52, "633 nm": 55, "650 nm": 55}, "permittivity_at_633_nm": {"ε1": 0.92, "ε2": 22}, "interband_ε2": {"0.5 eV": 30, "0.75 eV": 28, "1 eV": 27, "1.25 eV": 22, "1.5 eV": 25, "2 eV": 21, "3 eV": 15, "5 eV": 5.1}, "colour_CIELAB": {"L*": 78, "a*": 2, "b*": -2, "C*": 3}, "sunlight_absorbed_by_an_opaque_piece_percent": 44, "daylight_through_a_10_nm_film_percent": 22, "width_of_hyperbolic_range_eV": 0.0, "absorption_of_a_small_sphere_in_water_um2_per_um3": {"400 to 700 nm": 14, "700 to 1350 nm": 5.3}, "mean_interband_ε2_from_800_to_2500_nm": 26}, "ground_state": {"method": "r²SCAN", "program": "dft", "energy_above_hull_meV_per_atom": 166, "magnetic_order": "none"}, "notes_on_the_results": {"notes": ["The free electrons' plasma energy is 3.70 eV (4.1 across c and 2.7 along c). The plasmon is given for light polarised across c, where the crystal conducts best. That polarisation's ε₁ first rises through zero at 0.82 eV, but with an ε₂ of 28 that is too damped to count as a plasmon. The lowest zero that is sharp, or has little loss, is the plasmon at 12.01 eV. By axis, the lowest plasmons are: none under 8 eV (a zero at 0.82 eV is too damped) across c and 6.28 eV (a zero at 0.47 eV is too damped) along c.", "For light polarised across c, the ε₂ of the transitions between bands is already over 1 at 0.3 eV, the lowest energy that is looked at, so no onset is given. A clear window, in which it stays under 1 just above the plasmon, is looked for only where the plasmon lies under 5 eV.", "At 633 nm, by axis, ε is 3.1 + 23i across c and −3.5 + 20i along c. Depending on the polarisation, it reflects 54% across c and 57% along c, a contrast of 3 points.", "The absorption of a small sphere of it in water has no strong, clear peak between 0.5 and 5 eV, but rises to 86 μm² per μm³ by 5 eV. The sphere's plasmon needs ε₁ near −3.5 and a small ε₂.", "From 5.46 eV to 5.99 eV, ε₁ is negative for one polarisation and positive for another, and that is the widest of several such stretches. But to count as hyperbolic it has to be larger in size than ε₂ in both, and no such range is 0.05 eV wide. Within that stretch it comes nearest at 5.77 eV, where ε is −0.45 + 3.5i across c and 0.59 + 4.4i along c."]}, "run_times": {"this_property": ["r²SCAN single point with independent-particle optics (10 atoms, 294 k-points, 147-point k-mesh for the optics, 142 bands, k·p interpolation between the k-points): 57 s on 4 vCPUs (AMD EPYC)."]}}